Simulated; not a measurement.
{"subject": "A step of wet etching: the Si–O bond of Si(OSiH₃)F₂–OSiH₃, attacked in water by water, helped by H₂PO₄⁻, with 3 further water molecules", "context": "The cluster is a free molecule that stands for one site of SiO₂, with no lattice to hold it. The etchant is met in phosphate buffers. Clusters and etchants are crossed systematically, so this needn't be a workable etch, and one step's rate isn't a film's etch rate.", "cluster_smiles": "F[Si:1](F)(O[SiH3])[O:2][SiH3]", "etchant_smiles": "[OH2:3].[O-]P(O)(O)=O", "numbered_atoms": "1 is the centre, 2 leaves it, and 3 or an atom like it attacks. Protons on N, O, S and halogens are free to move, so the names are of the starting forms.", "total_charge": -1, "method": {"search": "A learned potential (OrbMol-v2), with a correction for the solvent that we fitted to DFT, searched at random for the complexes, intermediates and saddles, with protons passing directly or by way of the other molecules. It kept only paths on which the named etchant breaks the named bond, though a water may bind the centre too, and which leave the cluster's other bonds whole. So an attack by another of the molecules, on another bond or on a capping group may be faster. Most of that search ran on a quicker network that we taught to copy the potential, which then refined the lowest. All structures are closed shells, so no path by way of radicals, or of the solid's own electrons and holes, was searched.", "structures_and_vibrations": "B3LYP-D4 in PySCF, in a C-PCM continuum of water with SMD's radii (but at least 2 Å for metals), then converged the lowest candidates, followed each saddle downhill to both its ends by relaxations in short steps, and gave the vibrations, by differences of its forces. Its basis is def2-SVP on H to F, and def2-TZVP on heavier atoms without the main groups' f functions, with diffuse functions on N, chalcogens and halogens. Every structure, vibration and energy here is from DFT or beyond. ", "energies": "Final energies are single points by PySCF, in the def2-TZVPD basis with density fitting, in SMD's continuum of water at 25 °C, with SMD18's radii for Br and I and at least 2 Å for each metal. Elements past Kr have def2's scalar-relativistic core potentials, and there is no other relativity, no spin–orbit coupling and no counterpoise correction. The second continuum is C-PCM, with 1.2 times the van der Waals radii (1.32 Å for H, and at least 2.4 Å for metals) and no surface tensions. The values in a vacuum are on the same structures. There most ions with two or more negative charges don't bind their last electrons, which only the basis holds in. CCSD(T) is a composite estimate of its basis limit in a vacuum, with ωB97M-V's solvation energy added: Hartree–Fock in quadruple zeta, MP2's correlation extrapolated from triple and quadruple zeta (both by PySCF), and Psi4's DLPNO-CCSD(T) less its local MP2 in triple zeta, with its normal cut-offs, but for a tight one on pairs and looser ones on triples. The bases are jun-cc-pV(n+d)Z for H, B to F and Al to Cl, cc-pwCVnZ for the d block, and aug-cc-pwCVnZ less its highest diffuse shell for the heavier p block, with core potentials from Cu on. The d block's outer cores and the heavier p block's d shells are correlated, and other cores are frozen. On 14 small reactions of ours, the local approximation was 0.014 eV (0.6% of their mean size) from canonical CCSD(T) on average, and at most 0.04 eV (3%), and bound every complex a little too weakly.", "charges_and_bond_orders": "Charges, Wiberg's bond orders (both in intrinsic atomic orbitals) and frontier levels are ωB97M-V's in SMD. Atoms are numbered by their lines in that point's own structure, and angles are in degrees.", "free_energies": "A free energy adds to each method's energy the zero-point and thermal terms of a rigid rotor and harmonic oscillator, with Grimme's free-rotor entropy for soft modes, at 1 mol/L. Each state is the lowest arrangement that was found for it, with no symmetry number or entropy of conformers, so values are for one bond. Changes of conformer and of hydrogen bonds, the moves of protons away from an intermediate's centre or within the reactants' and products' complexes, and a metal's uptake of water are all taken to be fast.", "barriers_and_rates": "The barrier is the largest rise in free energy along the path, from the separate reactants, their complex, or any intermediate that is reached before that rise's top. B3LYP-D4, with estimated thermal terms, judges which minima off the path are so reached. But where such a minimum seemed deep enough to raise the barrier, and its way in lay within about 30 kJ/mol of that top, ωB97M-V at 25 °C settles it for all methods. Every method's barrier is along the path that is lowest by ωB97M-V, which needn't be its own lowest. Rates are Eyring's, with no tunnelling or recrossing. The continuum is that of pure water at 25 °C at every temperature, which is a rough stand-in for a hot or concentrated bath, and its own entropy is counted in the energy. Bringing molecules together costs a gas's entropy here, so a barrier from the separate reactants probably grows too fast with temperature, by roughly 15 kJ/mol in 100 K, and these rates give no reliable activation energy."}, "known_errors": "These calculations missed their check against measurements, in every method. On 31 measured rates of molecules in water, ωB97M-V's barriers are 13 kJ/mol (17%) off on average, which is over a hundredfold in rate. It orders 49 of 53 clearly different pairs of molecules' rates rightly, but its differences are about as far off as the measured ones are large. Against 19 etch rates of Si, Ge and their compounds, each taken as one site's barrier, it's 27 kJ/mol (30%) off, and orders only 16 of 21 clear pairs rightly, so it doesn't predict selectivities. Its 22 activation energies are 30 kJ/mol (51%) too low on average. No molecule tested an oxidation, fluoride's attack on Si, or any bond of Si or Ge but Si–O, and nothing tested HfO₂, ZrO₂, a low-k film or any III–V compound but AlN. For Si–O bonds, ωB97M-V's barriers are 13 kJ/mol (19%) too high on average for four methylsiloxanes with H₃O⁺ and OH⁻, but 30 (30%) too low against six etch rates of silica. Water's own path also runs in such a bath, so a barrier above water's doesn't mean that this etchant slows the step. In our own tests, three new searches in place of the one, with an earlier and less thorough way of following them up, moved 102 barriers by 4 kJ/mol (6%) on average, 13 of them by over 10, and by at most 26. Converging and vibrating the structures again in a triple-zeta basis on every atom moved 21 smaller cases' barriers by 1.2 kJ/mol (1.4%) on average, and by at most 4. The forces leave out the grid's response. Adding it, on a finer grid, moved 34 structures' free energies by 0.3 kJ/mol on average (0.4% of a typical barrier), and by at most 3.", "separate_reactants": {"about": "The zero of every level is the cluster alone at 1 mol/L, and the etchant together with its waters at 1 mol/L, each in the continuum.", "cluster": {"centre": "Si2", "centre's_charge": 2.09, "centre's_neighbours": [{"atoms": "Si2–O6", "group": "O(Si), which leaves", "length_ang": 1.59, "bond_order": 0.78, "charge": -1.02, "hydrogen_bonds_accepted": 0}, {"atoms": "Si2–F1", "group": "F", "length_ang": 1.597, "bond_order": 0.64, "charge": -0.58, "hydrogen_bonds_accepted": 0, "angle_from_the_leaving_atom": 109}, {"atoms": "Si2–F3", "group": "F", "length_ang": 1.596, "bond_order": 0.64, "charge": -0.58, "hydrogen_bonds_accepted": 0, "angle_from_the_leaving_atom": 109}, {"atoms": "Si2–O4", "group": "O(Si)", "length_ang": 1.589, "bond_order": 0.78, "charge": -1.02, "hydrogen_bonds_accepted": 0, "angle_from_the_leaving_atom": 115}], "highest_filled_eV": -11.351, "lowest_empty_eV": 0.655, "imaginary_modes_counted_as_real_per_cm": ["36i"]}, "etchant_with_its_waters": {"molecules": "H₂PO₄⁻ + 4 H₂O", "highest_filled_eV": -10.223}}, "mechanism": "associative: the centre takes a new group, and the bond breaks afterwards", "lowest_path_found": [{"point": "the reactants' complex", "molecules": "Si₃H₆O₂F₂ + H₂PO₄⁻ + 4 H₂O", "free_energy_at_25_C_kJ_per_mol": {"ωB97M-V": 22.4, "PBE0-D3(BJ)": 27.4, "r²SCAN-D4": 23.6, "LC-ωPBE-D3(BJ)": 22.2, "ωB97M-V in C-PCM": 25.7}, "energy_without_thermal_terms_by_ωB97M-V_kJ_per_mol": -35.2, "centre": "Si2", "centre's_charge": 2.05, "centre's_neighbours": [{"atoms": "Si2–O6", "group": "O(Si), which leaves", "length_ang": 1.596, "bond_order": 0.76, "charge": -1.01, "hydrogen_bonds_accepted": 0}, {"atoms": "Si2–F1", "group": "F", "length_ang": 1.597, "bond_order": 0.64, "charge": -0.57, "hydrogen_bonds_accepted": 0, "angle_from_the_leaving_atom": 112}, {"atoms": "Si2–F3", "group": "F", "length_ang": 1.61, "bond_order": 0.62, "charge": -0.58, "hydrogen_bonds_accepted": 0, "angle_from_the_leaving_atom": 106}, {"atoms": "Si2–O4", "group": "O(Si)", "length_ang": 1.592, "bond_order": 0.78, "charge": -1.01, "hydrogen_bonds_accepted": 0, "angle_from_the_leaving_atom": 116}]}, {"point": "saddle 1", "what": "Between the two ends of its descents, Si2–O8 forms.", "unstable_mode_per_cm": "158i", "that_mode_mostly_changes": ["Si2–O8"], "free_energy_at_25_C_kJ_per_mol": {"ωB97M-V": 40.9, "PBE0-D3(BJ)": 44.8, "r²SCAN-D4": 41.6, "LC-ωPBE-D3(BJ)": 42.5, "ωB97M-V in C-PCM": 38.0}, "energy_without_thermal_terms_by_ωB97M-V_kJ_per_mol": -24.9, "centre": "Si2", "centre's_charge": 2.02, "centre's_neighbours": [{"atoms": "Si2–O6", "group": "O(Si), which leaves", "length_ang": 1.628, "bond_order": 0.71, "charge": -1.0, "hydrogen_bonds_accepted": 1}, {"atoms": "Si2–F1", "group": "F", "length_ang": 1.602, "bond_order": 0.64, "charge": -0.57, "hydrogen_bonds_accepted": 0, "angle_from_the_leaving_atom": 114}, {"atoms": "Si2–F3", "group": "F", "length_ang": 1.631, "bond_order": 0.59, "charge": -0.6, "hydrogen_bonds_accepted": 0, "angle_from_the_leaving_atom": 101}, {"atoms": "Si2–O4", "group": "O(Si)", "length_ang": 1.609, "bond_order": 0.76, "charge": -1.01, "hydrogen_bonds_accepted": 0, "angle_from_the_leaving_atom": 120}, {"atoms": "Si2–O8", "group": "OH₂", "length_ang": 2.346, "bond_order": 0.19, "charge": -0.75, "hydrogen_bonds_accepted": 0, "angle_from_the_leaving_atom": 82}]}, {"point": "intermediate 1", "what": "an adduct", "molecules": "Si₃H₈O₃F₂ + H₂PO₄⁻ + 3 H₂O", "free_energy_at_25_C_kJ_per_mol": {"ωB97M-V": 24.2, "PBE0-D3(BJ)": 24.4, "r²SCAN-D4": 15.0, "LC-ωPBE-D3(BJ)": 23.2, "ωB97M-V in C-PCM": 26.5}, "energy_without_thermal_terms_by_ωB97M-V_kJ_per_mol": -43.7, "centre": "Si2", "centre's_charge": 1.96, "centre's_neighbours": [{"atoms": "Si2–O6", "group": "O(Si), which leaves", "length_ang": 1.647, "bond_order": 0.72, "charge": -1.01, "hydrogen_bonds_accepted": 0}, {"atoms": "Si2–F1", "group": "F", "length_ang": 1.693, "bond_order": 0.51, "charge": -0.63, "hydrogen_bonds_accepted": 0, "angle_from_the_leaving_atom": 92}, {"atoms": "Si2–F3", "group": "F", "length_ang": 1.725, "bond_order": 0.47, "charge": -0.6, "hydrogen_bonds_accepted": 1, "angle_from_the_leaving_atom": 91}, {"atoms": "Si2–O4", "group": "O(Si)", "length_ang": 1.663, "bond_order": 0.68, "charge": -1.01, "hydrogen_bonds_accepted": 1, "angle_from_the_leaving_atom": 122}, {"atoms": "Si2–O15", "group": "OH₂", "length_ang": 1.723, "bond_order": 0.58, "charge": -0.73, "hydrogen_bonds_accepted": 0, "angle_from_the_leaving_atom": 121}]}, {"point": "saddle 2", "what": "Between the two ends of its descents, H30 moves from O15 to O13.", "unstable_mode_per_cm": "336i", "that_mode_mostly_changes": ["O13–H30", "O15–H30"], "free_energy_at_25_C_kJ_per_mol": {"ωB97M-V": 19.5, "PBE0-D3(BJ)": 19.4, "r²SCAN-D4": 9.2, "LC-ωPBE-D3(BJ)": 18.2, "ωB97M-V in C-PCM": 20.2}, "energy_without_thermal_terms_by_ωB97M-V_kJ_per_mol": -43.4, "note": "By ωB97M-V, with the thermal terms, it lies under a neighbouring minimum, and so is no barrier from that side.", "centre": "Si2", "centre's_charge": 1.95, "centre's_neighbours": [{"atoms": "Si2–O6", "group": "O(Si), which leaves", "length_ang": 1.65, "bond_order": 0.71, "charge": -1.01, "hydrogen_bonds_accepted": 0}, {"atoms": "Si2–F1", "group": "F", "length_ang": 1.697, "bond_order": 0.5, "charge": -0.63, "hydrogen_bonds_accepted": 0, "angle_from_the_leaving_atom": 91}, {"atoms": "Si2–F3", "group": "F", "length_ang": 1.732, "bond_order": 0.46, "charge": -0.6, "hydrogen_bonds_accepted": 1, "angle_from_the_leaving_atom": 91}, {"atoms": "Si2–O4", "group": "O(Si)", "length_ang": 1.665, "bond_order": 0.67, "charge": -1.01, "hydrogen_bonds_accepted": 1, "angle_from_the_leaving_atom": 121}, {"atoms": "Si2–O15", "group": "OH₂", "length_ang": 1.71, "bond_order": 0.6, "charge": -0.76, "hydrogen_bonds_accepted": 0, "angle_from_the_leaving_atom": 121}], "other_changing_bonds": [{"atoms": "O13–H30", "length_ang": 1.278, "bond_order": 0.35}, {"atoms": "O15–H30", "length_ang": 1.143, "bond_order": 0.47}]}, {"point": "intermediate 2", "what": "an adduct", "molecules": "Si₃H₇O₃F₂⁻ + H₃PO₄ + 3 H₂O", "free_energy_at_25_C_kJ_per_mol": {"ωB97M-V": 15.0, "PBE0-D3(BJ)": 16.8, "r²SCAN-D4": 11.0, "LC-ωPBE-D3(BJ)": 14.8, "ωB97M-V in C-PCM": 12.9}, "energy_without_thermal_terms_by_ωB97M-V_kJ_per_mol": -55.2, "centre": "Si2", "centre's_charge": 1.93, "centre's_neighbours": [{"atoms": "Si2–O6", "group": "O(Si), which leaves", "length_ang": 1.655, "bond_order": 0.7, "charge": -1.02, "hydrogen_bonds_accepted": 0}, {"atoms": "Si2–F1", "group": "F", "length_ang": 1.685, "bond_order": 0.51, "charge": -0.65, "hydrogen_bonds_accepted": 0, "angle_from_the_leaving_atom": 92}, {"atoms": "Si2–F3", "group": "F", "length_ang": 1.812, "bond_order": 0.4, "charge": -0.6, "hydrogen_bonds_accepted": 1, "angle_from_the_leaving_atom": 88}, {"atoms": "Si2–O4", "group": "O(Si)", "length_ang": 1.673, "bond_order": 0.65, "charge": -1.01, "hydrogen_bonds_accepted": 1, "angle_from_the_leaving_atom": 119}, {"atoms": "Si2–O15", "group": "OH", "length_ang": 1.667, "bond_order": 0.71, "charge": -0.87, "hydrogen_bonds_accepted": 1, "angle_from_the_leaving_atom": 122}]}, {"point": "saddle 3", "what": "Between the two ends of its descents, H26 moves from O9 to O6.", "unstable_mode_per_cm": "610i", "that_mode_mostly_changes": ["O6–H26", "O9–H26"], "free_energy_at_25_C_kJ_per_mol": {"ωB97M-V": 31.1, "PBE0-D3(BJ)": 28.8, "r²SCAN-D4": 21.9, "LC-ωPBE-D3(BJ)": 27.6, "ωB97M-V in C-PCM": 27.0}, "energy_without_thermal_terms_by_ωB97M-V_kJ_per_mol": -29.3, "note": "By ωB97M-V, with the thermal terms, it lies under a neighbouring minimum, and so is no barrier from that side.", "centre": "Si2", "centre's_charge": 1.96, "centre's_neighbours": [{"atoms": "Si2–O6", "group": "O(Si), which leaves", "length_ang": 1.841, "bond_order": 0.45, "charge": -0.91, "hydrogen_bonds_accepted": 1}, {"atoms": "Si2–F1", "group": "F", "length_ang": 1.696, "bond_order": 0.52, "charge": -0.63, "hydrogen_bonds_accepted": 0, "angle_from_the_leaving_atom": 176}, {"atoms": "Si2–F3", "group": "F", "length_ang": 1.645, "bond_order": 0.58, "charge": -0.59, "hydrogen_bonds_accepted": 1, "angle_from_the_leaving_atom": 87}, {"atoms": "Si2–O4", "group": "O(Si)", "length_ang": 1.654, "bond_order": 0.67, "charge": -1.01, "hydrogen_bonds_accepted": 0, "angle_from_the_leaving_atom": 87}, {"atoms": "Si2–O8", "group": "OH", "length_ang": 1.652, "bond_order": 0.73, "charge": -0.91, "hydrogen_bonds_accepted": 1, "angle_from_the_leaving_atom": 92}], "other_changing_bonds": [{"atoms": "O6–H26", "length_ang": 1.207, "bond_order": 0.41}, {"atoms": "O9–H26", "length_ang": 1.203, "bond_order": 0.42}]}, {"point": "intermediate 3", "what": "an adduct", "molecules": "Si₃H₈O₃F₂ + H₂PO₄⁻ + 3 H₂O", "free_energy_at_25_C_kJ_per_mol": {"ωB97M-V": 36.9, "PBE0-D3(BJ)": 36.7, "r²SCAN-D4": 31.5, "LC-ωPBE-D3(BJ)": 34.9, "ωB97M-V in C-PCM": 33.1}, "energy_without_thermal_terms_by_ωB97M-V_kJ_per_mol": -29.3, "centre": "Si2", "centre's_charge": 1.97, "centre's_neighbours": [{"atoms": "Si2–O6", "group": "OH(Si), which leaves", "length_ang": 1.914, "bond_order": 0.38, "charge": -0.86, "hydrogen_bonds_accepted": 0}, {"atoms": "Si2–F1", "group": "F", "length_ang": 1.677, "bond_order": 0.54, "charge": -0.62, "hydrogen_bonds_accepted": 0, "angle_from_the_leaving_atom": 176}, {"atoms": "Si2–F3", "group": "F", "length_ang": 1.632, "bond_order": 0.6, "charge": -0.59, "hydrogen_bonds_accepted": 0, "angle_from_the_leaving_atom": 86}, {"atoms": "Si2–O4", "group": "O(Si)", "length_ang": 1.644, "bond_order": 0.69, "charge": -1.01, "hydrogen_bonds_accepted": 0, "angle_from_the_leaving_atom": 85}, {"atoms": "Si2–O8", "group": "OH", "length_ang": 1.647, "bond_order": 0.74, "charge": -0.91, "hydrogen_bonds_accepted": 1, "angle_from_the_leaving_atom": 90}]}, {"point": "saddle 4", "what": "Between the two ends of its descents, Si2–O6 breaks.", "unstable_mode_per_cm": "160i", "that_mode_mostly_changes": ["Si2–O6"], "free_energy_at_25_C_kJ_per_mol": {"ωB97M-V": 40.6, "PBE0-D3(BJ)": 40.7, "r²SCAN-D4": 36.1, "LC-ωPBE-D3(BJ)": 41.4, "ωB97M-V in C-PCM": 36.9}, "energy_without_thermal_terms_by_ωB97M-V_kJ_per_mol": -24.4, "centre": "Si2", "centre's_charge": 2.0, "centre's_neighbours": [{"atoms": "Si2–O6", "group": "OH(Si), which leaves", "length_ang": 2.269, "bond_order": 0.21, "charge": -0.87, "hydrogen_bonds_accepted": 0}, {"atoms": "Si2–F1", "group": "F", "length_ang": 1.641, "bond_order": 0.58, "charge": -0.61, "hydrogen_bonds_accepted": 0, "angle_from_the_leaving_atom": 175}, {"atoms": "Si2–F3", "group": "F", "length_ang": 1.614, "bond_order": 0.62, "charge": -0.57, "hydrogen_bonds_accepted": 1, "angle_from_the_leaving_atom": 80}, {"atoms": "Si2–O4", "group": "O(Si)", "length_ang": 1.62, "bond_order": 0.72, "charge": -1.01, "hydrogen_bonds_accepted": 0, "angle_from_the_leaving_atom": 80}, {"atoms": "Si2–O8", "group": "OH", "length_ang": 1.616, "bond_order": 0.79, "charge": -0.91, "hydrogen_bonds_accepted": 1, "angle_from_the_leaving_atom": 85}]}, {"point": "the products' complex", "molecules": "Si₂H₄O₂F₂ + H₂PO₄⁻ + SiH₄O + 3 H₂O", "free_energy_at_25_C_kJ_per_mol": {"ωB97M-V": 26.2, "PBE0-D3(BJ)": 20.8, "r²SCAN-D4": 17.7, "LC-ωPBE-D3(BJ)": 23.1, "ωB97M-V in C-PCM": 24.5}, "energy_without_thermal_terms_by_ωB97M-V_kJ_per_mol": -34.2, "centre": "Si2", "centre's_charge": 2.06, "centre's_neighbours": [{"atoms": "Si2–O6", "group": "OH(Si), which leaves", "length_ang": 3.429, "bond_order": 0, "charge": -0.91, "hydrogen_bonds_accepted": 1}, {"atoms": "Si2–F1", "group": "F", "length_ang": 1.599, "bond_order": 0.64, "charge": -0.57, "hydrogen_bonds_accepted": 0}, {"atoms": "Si2–F3", "group": "F", "length_ang": 1.601, "bond_order": 0.64, "charge": -0.58, "hydrogen_bonds_accepted": 0}, {"atoms": "Si2–O4", "group": "O(Si)", "length_ang": 1.587, "bond_order": 0.77, "charge": -1.01, "hydrogen_bonds_accepted": 0}, {"atoms": "Si2–O8", "group": "OH", "length_ang": 1.603, "bond_order": 0.81, "charge": -0.92, "hydrogen_bonds_accepted": 1}]}], "barrier": {"at_25_C_kJ_per_mol": {"ωB97M-V": 40.9, "PBE0-D3(BJ)": 44.8, "r²SCAN-D4": 41.6, "LC-ωPBE-D3(BJ)": 42.5, "ωB97M-V in C-PCM": 38.0}, "range_over_the_methods_kJ_per_mol": 6.8, "that_range_as_percent_of_ωB97M-V's_barrier": 17, "by_ωB97M-V_it_runs": "from the separate reactants to saddle 1", "its_parts_by_ωB97M-V_kJ_per_mol": {"energy_in_a_vacuum": -94.5, "the_continuum": 69.6, "zero_point_energy": 7.3, "thermal_enthalpy": -0.7, "minus_T_times_entropy": 59.2}, "the_same_rise_by_the_structures'_B3LYP-D4_kJ_per_mol": 45.1}, "rates": [{"celsius": 25, "barrier_by_ωB97M-V_kJ_per_mol": 40.9, "log10_of_the_rate_per_second_with_1_mol_per_L_of_etchant": {"ωB97M-V": 5.6, "PBE0-D3(BJ)": 4.9, "r²SCAN-D4": 5.5, "LC-ωPBE-D3(BJ)": 5.3, "ωB97M-V in C-PCM": 6.1}, "log10_of_the_dilute_rate_constant_from_the_separate_reactants_by_ωB97M-V_L_per_mol_s": 5.6}, {"celsius": 80, "barrier_by_ωB97M-V_kJ_per_mol": 52.3, "log10_of_the_rate_per_second_with_1_mol_per_L_of_etchant": {"ωB97M-V": 5.1, "PBE0-D3(BJ)": 4.6, "r²SCAN-D4": 5.1, "LC-ωPBE-D3(BJ)": 4.9, "ωB97M-V in C-PCM": 5.6}}, {"celsius": 160, "barrier_by_ωB97M-V_kJ_per_mol": 69.2, "log10_of_the_rate_per_second_with_1_mol_per_L_of_etchant": {"ωB97M-V": 4.6, "PBE0-D3(BJ)": 4.3, "r²SCAN-D4": 4.7, "LC-ωPBE-D3(BJ)": 4.5, "ωB97M-V in C-PCM": 5.1}}], "other_minima": [{"point": "intermediate 4", "what": "an adduct", "molecules": "Si₃H₈PO₆F₂⁻ + 4 H₂O", "free_energy_at_25_C_kJ_per_mol": {"ωB97M-V": 3.1, "PBE0-D3(BJ)": 7.8, "r²SCAN-D4": 3.4, "LC-ωPBE-D3(BJ)": 0.3, "ωB97M-V in C-PCM": 2.6}, "energy_without_thermal_terms_by_ωB97M-V_kJ_per_mol": -58.3, "centre": "Si2", "centre's_charge": 1.95, "centre's_neighbours": [{"atoms": "Si2–O6", "group": "O(Si), which leaves", "length_ang": 1.65, "bond_order": 0.69, "charge": -1.02, "hydrogen_bonds_accepted": 0}, {"atoms": "Si2–F1", "group": "F", "length_ang": 1.639, "bond_order": 0.6, "charge": -0.6, "hydrogen_bonds_accepted": 0, "angle_from_the_leaving_atom": 120}, {"atoms": "Si2–F3", "group": "F", "length_ang": 1.728, "bond_order": 0.48, "charge": -0.63, "hydrogen_bonds_accepted": 0, "angle_from_the_leaving_atom": 91}, {"atoms": "Si2–O4", "group": "O(Si)", "length_ang": 1.669, "bond_order": 0.66, "charge": -1.0, "hydrogen_bonds_accepted": 1, "angle_from_the_leaving_atom": 122}, {"atoms": "Si2–O9", "group": "O(P)", "length_ang": 1.774, "bond_order": 0.51, "charge": -0.99, "hydrogen_bonds_accepted": 0, "angle_from_the_leaving_atom": 92}]}], "net_reaction": {"about": "That bond's reaction with the neutral reagent, between separate molecules in the continuum with no explicit water, each at 1 mol/L but for water, which is pure. Against eight measured equilibria, ωB97M-V's net reactions are 28 kJ/mol (109%) too favourable for the four in which HF replaces a borate's OH, and 6 (47%) off on average for the rest.", "smiles": "F[Si](F)(O[SiH3])O[SiH3] + O >> O[SiH3] + O[Si](F)(F)O[SiH3]", "free_energy_at_25_C_kJ_per_mol": {"ωB97M-V": 6.5, "PBE0-D3(BJ)": 7.6, "r²SCAN-D4": 5.5, "LC-ωPBE-D3(BJ)": 9.4, "CCSD(T)": 9.1, "ωB97M-V in C-PCM": 7.0}, "energy_without_thermal_terms_by_ωB97M-V_kJ_per_mol": 17.1}, "other_saddles_or_held_points": {"about": "These are the structures' own B3LYP-D4 energies, with no thermal terms, above the reactants' complex. None is on the paths above.", "list": [{"between": ["intermediate 4", "an adduct"], "is_a_saddle": true, "energy_kJ_per_mol": 1.0, "changing_bonds_ang": ["Si–O 2.51"]}, {"between": ["the reactants' complex", "intermediate 4"], "is_a_saddle": true, "energy_kJ_per_mol": 9.2, "changing_bonds_ang": ["Si–O 2.34"]}, {"between": ["an adduct", "an adduct"], "is_a_saddle": true, "energy_kJ_per_mol": 14.3, "changing_bonds_ang": ["O–H 1.20", "O–H 1.22"]}, {"between": ["an adduct", "an adduct"], "is_a_saddle": true, "energy_kJ_per_mol": 14.8, "changing_bonds_ang": ["O–H 1.27", "O–H 1.15"]}, {"between": ["an adduct", "an adduct"], "is_a_saddle": true, "energy_kJ_per_mol": 14.9, "changing_bonds_ang": ["O–H 1.21", "O–H 1.21", "O–H 1.77"]}, {"between": ["an adduct", "an adduct"], "is_a_saddle": true, "energy_kJ_per_mol": 15.6, "changing_bonds_ang": ["O–H 1.17", "O–H 1.51", "O–H 1.25", "O–H 1.03"]}, {"between": ["the products' complex", "intermediate 2"], "is_a_saddle": true, "energy_kJ_per_mol": 16.5, "changing_bonds_ang": ["Si–O 2.22", "O–H 1.03", "O–H 1.51"]}, {"between": ["intermediate 2", "an adduct"], "is_a_saddle": true, "energy_kJ_per_mol": 26.6, "changing_bonds_ang": ["Si–O 2.57", "O–H 1.02", "O–H 1.55"]}, {"between": ["an adduct", "an adduct"], "is_a_saddle": true, "energy_kJ_per_mol": 28.5, "changing_bonds_ang": ["O–H 1.32", "O–H 1.28", "O–H 1.12", "O–H 1.14"]}, {"between": ["intermediate 2", "an adduct"], "is_a_saddle": true, "energy_kJ_per_mol": 33.8, "changing_bonds_ang": ["Si–O 2.90", "O–H 1.18", "O–H 1.22"]}]}, "starts_in_the_search": 9037, "series": ["Si–OSiH₃, with F or OSiH₃ on the centre, in which what changes is the number of OSiH₃ groups on the centre", "Si(OSiH₃)–OSiH₃, with OH or F on the centre, in which what changes is the number of F groups on the centre", "Si(OSiH₃)F₂–OSiH₃ with each etchant"], "structures_ang": {"the separate cluster": ["F 0.261 2.665 0.626", "Si -0.542 1.388 0.104", "F -1.991 1.951 -0.260", "O 0.155 0.840 -1.214", "Si 0.895 -0.224 -2.245", "O -0.681 0.331 1.283", "Si -0.407 -1.057 2.145", "H 0.279 -0.064 -3.579", "H 0.693 -1.600 -1.737", "H 2.336 0.105 -2.293", "H 0.588 -1.880 1.422", "H 0.105 -0.674 3.479", "H -1.691 -1.781 2.269"], "the reactants' complex": ["F 1.705 1.211 -1.301", "Si 0.220 1.685 -1.645", "F 0.453 2.581 -2.962", "O -0.387 2.686 -0.565", "Si -0.677 3.037 1.033", "O -0.714 0.468 -2.086", "Si -0.993 -0.876 -3.016", "O -3.622 1.162 -0.880", "O 0.012 0.282 0.852", "P -0.953 -0.869 0.991", "O -0.508 -2.049 0.004", "O -0.844 -1.490 2.465", "O -2.411 -0.611 0.757", "O 2.102 -2.184 -0.520", "O 2.543 -0.246 1.358", "O 1.657 -1.922 3.306", "H 0.536 2.839 1.852", "H -1.004 4.486 1.027", "H -1.840 2.303 1.561", "H -1.202 -0.428 -4.413", "H 0.177 -1.778 -2.958", "H -2.213 -1.538 -2.516", "H -2.989 1.376 -1.579", "H -3.135 0.524 -0.299", "H 2.255 -1.869 -1.424", "H 1.614 0.079 1.167", "H 2.450 -1.472 0.067", "H 0.474 -2.095 -0.191", "H 2.137 -1.332 2.674", "H 3.120 0.530 1.375", "H 1.950 -2.820 3.089", "H 0.091 -1.672 2.777"], "saddle 1": ["F 0.123 3.074 -0.680", "Si -1.074 2.326 0.077", "F -1.398 3.502 1.160", "O -2.506 2.229 -0.650", "Si -3.326 1.429 -1.853", "O -0.588 1.130 1.069", "Si -1.260 0.006 2.104", "O -0.528 0.741 -1.564", "O 3.109 -0.272 -1.402", "P 2.307 -0.726 -0.218", "O 3.204 -1.760 0.588", "O 2.139 0.503 0.814", "O 0.928 -1.288 -0.491", "O 1.694 1.332 -3.094", "O 1.928 -2.879 2.615", "O -0.006 -3.452 0.795", "H -2.746 1.729 -3.179", "H -4.708 1.961 -1.796", "H -3.355 -0.026 -1.596", "H -0.140 -0.630 2.824", "H -2.165 0.703 3.045", "H -2.019 -0.989 1.315", "H 0.178 1.064 -2.175", "H -0.115 -0.059 -1.150", "H 2.752 -2.162 1.395", "H 1.205 0.785 0.923", "H 2.022 2.237 -2.989", "H 2.269 0.780 -2.502", "H 1.132 -3.149 2.087", "H 1.604 -2.195 3.221", "H -0.935 -3.297 1.023", "H 0.278 -2.648 0.283"], "intermediate 1": ["F -1.096 -2.393 0.640", "Si -0.740 -1.192 -0.499", "F -0.230 0.041 -1.591", "O -1.926 -0.182 0.084", "Si -3.220 -0.449 1.089", "O -1.028 -2.228 -1.747", "Si -0.965 -2.138 -3.394", "O 1.159 -1.472 2.718", "O 3.780 2.562 -1.221", "P 2.467 1.899 -1.004", "O 2.033 1.212 -2.391", "O 1.360 3.003 -0.706", "O 2.387 0.830 0.085", "O -0.636 2.276 0.841", "O 0.820 -1.071 0.223", "O 1.326 1.242 2.558", "H -2.769 -0.692 2.480", "H -4.025 -1.597 0.611", "H -4.039 0.784 1.050", "H -1.394 -3.459 -3.911", "H 0.415 -1.857 -3.858", "H -1.882 -1.092 -3.906", "H 1.207 -0.498 2.888", "H 0.360 -1.778 3.175", "H 1.196 0.706 -2.293", "H 0.567 2.695 -0.161", "H -1.106 1.493 0.491", "H -0.092 1.931 1.584", "H 0.925 -1.371 1.203", "H 1.477 -0.239 0.077", "H 1.858 1.203 1.724", "H 1.810 1.828 3.160"], "saddle 2": ["F -1.095 -2.370 0.649", "Si -0.731 -1.177 -0.501", "F -0.247 0.052 -1.620", "O -1.922 -0.165 0.073", "Si -3.209 -0.427 1.087", "O -1.026 -2.226 -1.740", "Si -0.962 -2.148 -3.387", "O 1.191 -1.501 2.717", "O 3.777 2.529 -1.211", "P 2.454 1.885 -1.012", "O 2.020 1.195 -2.391", "O 1.354 2.987 -0.706", "O 2.371 0.811 0.084", "O -0.635 2.281 0.833", "O 0.825 -1.041 0.195", "O 1.292 1.236 2.582", "H -2.752 -0.660 2.477", "H -4.017 -1.577 0.622", "H -4.029 0.806 1.045", "H -1.380 -3.476 -3.894", "H 0.415 -1.861 -3.855", "H -1.888 -1.114 -3.909", "H 1.210 -0.529 2.893", "H 0.403 -1.832 3.176", "H 1.173 0.701 -2.297", "H 0.558 2.684 -0.154", "H -1.111 1.502 0.479", "H -0.107 1.932 1.585", "H 0.937 -1.372 1.150", "H 1.534 -0.154 0.066", "H 1.845 1.208 1.766", "H 1.754 1.824 3.199"], "intermediate 2": ["F -1.681 -2.252 0.851", "Si -0.969 -1.367 -0.393", "F -0.176 -0.411 -1.713", "O -2.039 -0.097 -0.184", "Si -2.799 0.941 -1.223", "O -1.324 -2.531 -1.513", "Si -0.994 -2.773 -3.109", "O 0.571 -0.658 3.047", "O 2.977 3.168 -0.649", "P 1.905 2.191 -0.355", "O 1.129 1.815 -1.675", "O 0.901 2.790 0.691", "O 2.379 0.788 0.189", "O -0.872 1.420 1.942", "O 0.474 -1.351 0.442", "O 2.924 0.626 2.690", "H -3.143 0.249 -2.487", "H -1.946 2.117 -1.513", "H -4.039 1.398 -0.553", "H -1.577 -4.089 -3.468", "H 0.467 -2.815 -3.360", "H -1.612 -1.730 -3.962", "H 2.137 0.099 2.982", "H 0.287 -1.311 3.703", "H 0.597 0.970 -1.655", "H 0.208 2.186 1.148", "H -1.383 0.895 1.292", "H -0.416 0.742 2.493", "H 0.502 -1.092 2.158", "H 1.162 -0.738 0.122", "H 2.654 0.749 1.178", "H 3.697 0.073 2.882"], "saddle 3": ["F -2.176 0.620 -2.363", "Si -1.284 0.635 -0.921", "F -2.242 -0.572 -0.347", "O -1.690 2.203 -0.585", "Si -2.570 3.412 -1.278", "O -0.426 0.606 0.708", "Si -0.267 1.901 1.753", "O 0.104 0.223 -1.717", "O 0.510 -1.504 1.399", "P 2.031 -1.746 1.346", "O 2.345 -2.647 0.094", "O 2.871 -0.516 1.415", "O 2.430 -2.659 2.592", "O 0.637 -2.516 -1.823", "O 2.503 1.013 -0.793", "O -1.260 -3.240 0.091", "H -2.029 3.763 -2.613", "H -2.463 4.586 -0.380", "H -3.994 3.021 -1.409", "H 0.526 1.375 2.890", "H 0.473 3.017 1.124", "H -1.579 2.363 2.257", "H 0.967 0.478 -1.292", "H 1.961 -3.511 2.640", "H 1.687 -2.577 -0.694", "H 0.057 -0.445 1.050", "H 0.433 -1.555 -1.900", "H -0.124 -2.880 -1.312", "H 2.463 1.948 -0.542", "H 2.689 0.525 0.049", "H -1.939 -2.576 -0.113", "H -0.644 -2.744 0.675"], "intermediate 3": ["F -1.878 1.406 -2.274", "Si -1.117 1.074 -0.818", "F -1.828 -0.394 -0.745", "O -1.798 2.341 -0.021", "Si -2.813 3.603 -0.342", "O -0.360 0.642 0.886", "Si -0.509 1.548 2.300", "O 0.394 1.115 -1.472", "O 3.361 -0.831 0.145", "P 2.137 -1.656 -0.109", "O 2.538 -3.181 -0.163", "O 0.997 -1.444 0.884", "O 1.564 -1.409 -1.589", "O 0.512 -4.785 -0.577", "O 2.547 1.776 -0.026", "O -1.203 -3.015 0.575", "H -4.147 3.103 -0.750", "H -2.253 4.463 -1.411", "H -2.934 4.379 0.913", "H 0.322 0.822 3.287", "H 0.020 2.911 2.104", "H -1.915 1.576 2.751", "H 1.160 1.395 -0.894", "H 1.132 -0.526 -1.693", "H 1.771 -3.821 -0.338", "H 0.233 -0.230 0.907", "H 0.345 -4.899 -1.525", "H -0.230 -4.216 -0.244", "H 2.956 0.878 0.065", "H 3.169 2.285 -0.569", "H -1.753 -2.473 -0.013", "H -0.420 -2.436 0.753"], "saddle 4": ["F -2.217 0.573 -2.699", "Si -1.431 0.596 -1.258", "F -2.334 -0.554 -0.574", "O -1.743 2.112 -0.780", "Si -2.481 3.525 -1.221", "O -0.515 0.545 0.817", "Si -0.323 1.887 1.778", "O 0.042 0.167 -1.767", "O 0.585 -1.682 1.536", "P 2.087 -1.804 1.371", "O 2.411 -2.711 0.108", "O 2.857 -0.518 1.343", "O 2.710 -2.654 2.584", "O 0.640 -2.591 -1.805", "O 2.306 1.017 -0.780", "O -1.212 -3.199 0.161", "H -1.931 3.998 -2.512", "H -2.200 4.511 -0.155", "H -3.941 3.309 -1.345", "H 0.414 1.463 2.994", "H 0.456 2.930 1.073", "H -1.643 2.432 2.169", "H 0.876 0.491 -1.303", "H 2.275 -3.511 2.734", "H 1.747 -2.642 -0.658", "H -0.081 -0.325 1.100", "H 0.447 -1.634 -1.912", "H -0.109 -2.917 -1.249", "H 2.250 1.940 -0.491", "H 2.539 0.496 0.037", "H -1.906 -2.548 -0.030", "H -0.575 -2.702 0.733"], "the products' complex": ["F -1.199 3.555 -0.457", "Si -0.947 2.391 -1.524", "F -1.592 2.948 -2.879", "O -1.751 1.092 -1.093", "Si -2.363 -0.410 -0.795", "O 0.248 1.495 1.562", "Si -1.012 1.788 2.582", "O 0.619 2.178 -1.791", "O 3.143 -0.141 -0.207", "P 1.900 -0.914 -0.544", "O 2.290 -2.430 -0.781", "O 0.759 -0.803 0.449", "O 1.364 -0.489 -2.001", "O 0.288 -4.133 -0.773", "O 2.339 2.459 0.084", "O -0.516 -2.907 1.519", "H -2.327 -0.664 0.658", "H -1.587 -1.426 -1.535", "H -3.768 -0.415 -1.266", "H -1.091 0.752 3.644", "H -0.762 3.113 3.197", "H -2.314 1.823 1.871", "H 1.327 2.357 -1.063", "H 1.091 0.458 -2.039", "H 1.516 -3.078 -0.832", "H 0.399 0.590 1.148", "H -0.364 -3.937 -1.463", "H -0.120 -3.804 0.070", "H 1.687 2.309 0.806", "H 2.772 1.571 -0.004", "H -0.036 -2.101 1.189", "H 0.010 -3.228 2.266"], "intermediate 4": ["F -1.587 2.276 0.243", "Si -0.509 1.274 -0.477", "F -0.565 2.303 -1.864", "O 1.120 1.592 -0.303", "Si 2.115 2.630 -1.137", "O -1.054 -0.010 -1.359", "Si -1.454 -0.290 -2.931", "O -4.401 0.062 -0.549", "O -0.442 0.296 1.001", "P -1.358 -0.772 1.641", "O -1.058 -2.152 0.939", "O -0.885 -0.886 3.142", "O -2.821 -0.496 1.613", "O 1.298 -2.508 -0.083", "O 2.560 -0.363 1.015", "O 1.679 -1.142 3.469", "H 2.245 2.235 -2.558", "H 1.640 4.028 -1.033", "H 3.440 2.515 -0.482", "H -2.569 0.580 -3.375", "H -0.285 -0.082 -3.821", "H -1.881 -1.707 -3.019", "H -4.055 0.873 -0.950", "H -3.789 -0.123 0.203", "H 1.256 -2.386 -1.044", "H 3.493 -0.154 0.855", "H 1.848 -1.755 0.251", "H -0.130 -2.276 0.543", "H 2.066 -0.857 2.603", "H 2.039 0.379 0.625", "H 1.931 -2.074 3.566", "H 0.115 -1.010 3.277"]}, "run_times": ["search by a learned potential (OrbMol-v2) plus a model of solvation (32 atoms): 844 s on 32 vCPUs (AMD EPYC).", "convergence of saddles, with the descents to their ends, by B3LYP-D4 in C-PCM water, in PySCF, 15 runs (32 atoms): 390 to 1,492 s each on 16 vCPUs (AMD EPYC, Intel Xeon).", "relaxation of the lowest candidates by B3LYP-D4 in C-PCM water, in PySCF, 7 runs (32 atoms): 150 to 820 s each on 16 vCPUs (AMD EPYC, Intel Xeon).", "vibrations by B3LYP-D4 in C-PCM water, in PySCF, 10 runs (32 atoms): 999 to 1,857 s each on 32 vCPUs (AMD EPYC, Intel Xeon).", "def2-TZVPD single points in PySCF, in four functionals in SMD water, and in ωB97M-V also in C-PCM and a vacuum, 16 runs (32 atoms): 907 to 1,562 s each on 8 vCPUs (AMD EPYC, Intel Xeon).", "search by a learned potential (OrbMol-v2) plus a model of solvation, 2 runs (13 to 19 atoms): 125 to 856 s each on 16 vCPUs (AMD EPYC).", "relaxation of the lowest candidates by B3LYP-D4 in C-PCM water, in PySCF, 4 runs (3 to 13 atoms): 17 to 294 s each on 4 vCPUs (AMD EPYC).", "vibrations by B3LYP-D4 in C-PCM water, in PySCF, 2 runs (13 to 19 atoms): 110 to 264 s each on 16 vCPUs (AMD EPYC, Intel Xeon).", "relaxation of the lowest candidates by B3LYP-D4 in C-PCM water, in PySCF (19 atoms): 188 s on 8 vCPUs (AMD EPYC).", "search by a learned potential (OrbMol-v2) plus a model of solvation, 3 runs (3 to 10 atoms): 10 to 237 s each on 4 vCPUs (AMD EPYC, Intel Xeon).", "vibrations by B3LYP-D4 in C-PCM water, in PySCF, 3 runs (3 to 10 atoms): 7 to 150 s each on 4 vCPUs (AMD EPYC, Intel Xeon).", "def2-TZVPD single points in PySCF, in four functionals in SMD water, and in ωB97M-V also in C-PCM and a vacuum, 5 runs (3 to 19 atoms): 18 to 377 s each on 4 vCPUs (AMD EPYC, Intel Xeon)."]}